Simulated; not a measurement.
{"formula": "BaGaB4O8(OH)·H2O", "space_group": "C2/c", "property": "orbital make-up of the electronic states", "method": {"name": "r²SCAN, with Löwdin's projections of the states", "program": "our DFT code", "known_error": "In our tests on 61 crystals, our DFT code and VASP agreed within 0.05 eV on a centre and 1 point on a share nine times in ten, but another choice of orbitals often changes a share by 10 to 60% of itself, and typically moves a centre by 0.1 eV, or by 0.3 for an early metal's d and 0.7 for a metal's p."}, "notes": ["Our DFT code projects the states on free atoms' orbitals, made orthogonal by Löwdin's method, and our own script averages over energy, so counts and shares are approximate.", "A shell's centre is the mean energy of the middle 80% of its filled states, over all its element's atoms, and its marks are the means around their 10% and 90% points. Its count includes its share of the bonds, so a formally empty shell has one too.", "What a shell has below the lowest energy that is counted, as in the 2s bands of N, O and F, is left out, so its count can be short.", "Energies are from the valence-band top, and states are counted down to −12 eV, or −17 for Ba 5p and Ga 4s. A shell may have gaps between its marks, so its centre is a mean and needn't be a level. Weight in a distant band can pull a mark far out, and the centre too.", "The shares of the highest filled and the lowest empty state are means over any states that are degenerate with them. Those within 0.3 eV can differ, since a flatter band nearby can outweigh that state.", "The empty d shell of Ba is projected on for the shares, and not for the counts.", "The d shell of Ba is wide enough to take in part of the neighbours' states, so its weight in the filled states can be too high.", "These states are calculated without spin–orbit coupling, which would split Ba 5p.", "The remaining notes are on the crystal's structure and ground state.", "The gap in r²SCAN is typically 20 to 30% too narrow, by our tests."], "caution": "Some of these results are doubtful; see the notes after them.", "values": {"filled_shells": {"Ba 5p": {"electrons_per_atom": 5.9, "centre_eV": -9.82, "lower_mark_eV": -9.9, "upper_mark_eV": -8.4}, "Ga 4s": {"electrons_per_atom": 0.5, "centre_eV": -5.85, "lower_mark_eV": -7.7, "upper_mark_eV": -2.6}, "Ga 4p": {"electrons_per_atom": 0.8, "centre_eV": -3.68, "lower_mark_eV": -6.1, "upper_mark_eV": -1.3}, "H 1s": {"electrons_per_atom": 0.4, "centre_eV": -6.15, "lower_mark_eV": -7.2, "upper_mark_eV": -3.1}, "B 2p": {"electrons_per_atom": 1.1, "centre_eV": -4.55, "lower_mark_eV": -7.2, "upper_mark_eV": -2.2}, "O 2p": {"electrons_per_atom": 5.0, "centre_eV": -2.69, "lower_mark_eV": -6.8, "upper_mark_eV": -0.4}}, "shares_within_0.3_eV_of_the_valence_band_top_percent": {"O 2p": 96, "Ba 5d": 1, "the rest": 2}, "shares_within_0.3_eV_of_the_conduction_band_bottom_percent": {"Ga 4s": 12, "H 1s": 9, "O 2p": 5, "Ba 5d": 5, "B 2p": 2, "Ga 4p": 1, "the rest": 67}, "shares_of_the_highest_filled_state_percent": {"O 2p": 97, "the rest": 2}, "shares_of_the_lowest_empty_state_percent": {"Ga 4s": 11, "H 1s": 9, "Ba 5d": 4, "O 2p": 4, "B 2p": 1, "Ga 4p": 1, "the rest": 71}}, "structure": {"cell": {"a": 12.432, "b": 7.144, "c": 19.398, "beta": 107.2}, "sites": [["Ba", "8f", 0.2059, 0.1757, 0.1023], ["Ga", "8f", 0.1457, 0.1819, 0.4413], ["H", "8f", 0.0426, 0.2039, 0.202], ["H", "8f", 0.0993, 0.0817, 0.7942], ["H", "8f", 0.1528, 0.1923, 0.7424], ["B", "8f", 0.0105, 0.4881, 0.0781], ["B", "8f", 0.0526, 0.1916, 0.928], ["B", "8f", 0.153, 0.2556, 0.6033], ["B", "8f", 0.1657, 0.2292, 0.2949], ["O", "8f", 0.0122, 0.3056, 0.4378], ["O", "8f", 0.0549, 0.1293, 0.5903], ["O", "8f", 0.0764, 0.3833, 0.928], ["O", "8f", 0.101, 0.1706, 0.3358], ["O", "8f", 0.1198, 0.4531, 0.5972], ["O", "8f", 0.1243, 0.2292, 0.2203], ["O", "8f", 0.129, 0.2026, 0.7862], ["O", "8f", 0.1446, 0.0799, 0.9505], ["O", "8f", 0.2131, 0.2074, 0.551], ["O", "8f", 0.2247, 0.2109, 0.6769]], "relaxed_in": "r²SCAN", "starting_structure": "a calculated one from the Materials Project"}, "ground_state": {"method": "r²SCAN", "program": "our DFT code", "energy_above_hull_meV_per_atom": 1, "magnetic_order": "none"}, "notes_on_the_results": {"notes": ["The highest energy at which Ba 5p holds most of the states is −9.69 eV, and the next band begins 1.35 eV above that.", "The rest of the states lies in shells that aren't named, such as most elements' outer s, or in no orbital, as between the atoms. At the conduction-band bottom it is so large that the named shells are a poor description. Most metals' empty p shells aren't projected on, so their neighbours' counts and shares take in part of that weight."]}, "run_times": {"this_property": ["Our DFT code, r²SCAN single point with density of states, 2 runs (76 atoms, 4×4×4 k-mesh, 9×9×9 k-mesh for the density of states): 7.6 to 7.7 min each on 16 vCPUs (AMD EPYC).", "Of these, the runs added for the analysis of the shells (methods run: r²SCAN) used 2.0 vCPU-hours.", "Of these, the runs added for the analysis of the band edges (methods run: r²SCAN) used 2.1 vCPU-hours.", "A calculation may also rest on runs that weren't added for it."]}}